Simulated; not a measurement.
{"formula": "La10Ge3Sb3", "space_group": "P-62m", "property": "magnetic moments under pressure", "method": {"name": "r²SCAN, from cells of slightly less and more volume with the shape and atoms relaxed, at 0 K", "program": "dft", "known_error": "In our tests of r²SCAN on three strongly magnetic metals, the net moment's fall with pressure was within 12% of the measured one in two of them, but three times too small in YFe₂, and in 29 crystals whose d ln m/d ln V was 1 or more, another meta-GGA found no magnetic order in half, and typically differed by a factor of two in the rest."}, "notes": ["The values leave out spin–orbit coupling.", "The remaining notes are on the crystal's structure and ground state.", "r²SCAN can give a metal moments that are too large, or that the real one lacks, and can choose the wrong order."], "values": {"log_moment_slope_with_log_volume": 1.55, "hydrostatic_bulk_modulus_GPa": 52.9}, "structure": {"cell": {"a": 9.408, "c": 6.688}, "sites": [["La", "3f", 0.2632, 0, 0], ["La", "3g", 0.7367, 0, 0.5], ["La", "4h", "1/3", "2/3", 0.2404], ["Ge", "3f", 0.6227, 0, 0], ["Sb", "3g", 0.3835, 0, 0.5]], "relaxed_in": "r²SCAN", "starting_structure": "a calculated one from the Alexandria database"}, "ground_state": {"method": "r²SCAN", "program": "dft", "energy_above_hull_meV_per_atom": 56, "magnetic_order": "ferromagnetic"}, "notes_on_the_results": {"notes": ["With 2% less and more volume (steps of 0.02 in ln V), and the shape and atoms relaxed, in the same magnetic order, the pressure changes by +1.09 and −1.02 GPa, which is a bulk modulus of 52.9 GPa. Each 1% of volume changes a by 0.28% and c by 0.43%.", "The integral of the spin density's size, which is 0.46 μB per atom, changes by −3.38% when squeezed and by +2.82% when stretched, so d ln m/d ln V is 1.55. The net moment changes by −0.209 and +0.172 μB per formula unit."]}, "run_times": {"this_property": ["r²SCAN relaxation in a fixed cell, 7 runs (16 atoms, 216 k-points, spin-polarised): from 2.7 min (3 steps) to 14 min (7 steps) on 16 vCPUs (Intel Xeon), summing to 38 min."]}}